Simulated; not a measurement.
{"title": "Electromigration: the electrons' wind on Si as it jumps into a vacancy of LaSi2", "method": "Plane-wave PAW DFT, at 570 eV with a Fermi–Dirac smearing of 0.1 eV and no spin–orbit coupling, in a cell of 108 sites at the cold lattice. r²SCAN relaxed this named jump's ends, from shaken starts, and its path, by a nudged elastic band of five images that also tried three routes to the side, and searched its start and top for lower electronic states. Other routes through the crystal weren't searched here. On a spline through that band, and with no further relaxation, 9 images (half of them by symmetry) gave self-consistent Hamiltonians on 4×4×4 k-points, which the program projected on s, p and d orbitals on 2×2×2. The highest energy is that of a parabola through the top three. The wind is from our own script, and not from that program. It sets each Hamiltonian into the infinite crystal, solves for the scattered waves at the Fermi level (broadened by 0.06 eV) to all orders, fills them as a current would with one relaxation time for all, and sums their work on the atom and its yielding neighbours. Between images it interpolates the Hamiltonians by a cubic, and takes more points of that wherever the force peaks. PBEsol, RPBE and LAK take the same path, scaled to each one's own volume of the crystal, and start from the same spin state. This is a jump in the bulk, whereas atoms in a thin line mostly move along its boundaries and faces. LAK's energies aren't given.", "our tests": "From cells of 64 sites to ones of 108 or 125, r²SCAN's K changed by 1 to 11% for the own atoms of Al, Cu and Mo, by 9 µΩ·cm (over half of a value near zero) for Rh's, and by 40% for Ni in NiAl. From about 100 sites to twice as many, it changed by 7% for that jump and by 4% for one of Al in CuAl2. Twice as many images changed it by 2% or less for Mn in Cu and Nb in Al3Nb, by 3 and 12 µΩ·cm (17% and nearly all, of values near zero) for Ir in IrAl and Rh in RhSi, and by 6 to 48% for Co in Cu, Rh, Ir, W and Co2Si, whose electronic state seems to switch on the way. A band of 11 images changed it by at most 5% in five crooked jumps, and twice the broadening raised Mo's by 11%. On unrelaxed jumps in PBEsol, a rough second route through the program's own linear response gave the force at the top within about 15% in Cu and Al and 35% in Mo. The single relaxation time is untested, and matters most where electrons and holes nearly cancel.", "lab check": "This method missed its lab check. Against 14 firmly measured effective charges times resistivities, nearly all in noble or simple metals, the main method had the wrong sign in 1 (sodium, whose cold cell distorted), and erred by a factor of 1.7 on average, with a wrong sign counted as tenfold. Against 14 less certain ones it had the wrong sign in 4, and the factor was 3.3. In transition metals its sign was wrong in 3 of 4. Most measurements include the direct force, and laboratories differ severalfold. We found none for Ru, Mo, Rh, Ir, W or a compound.", "host": {"formula": "LaSi2", "structure": "ThSi2 type", "space group": "I4_1/amd (141)", "a, b and c in r²SCAN, Å": [4.372, 4.372, 13.724]}, "jump": {"sites": "from the Si site to another", "length, Å": 2.44, "in units of a, b and c": [-0.5, 0.0, 0.08], "its path, in r²SCAN": "With its copies this jump leads only along chains. By itself it then carries matter only that way, so K along the jump needn't be that of the drift."}, "result": {"about": "K is the current's work over the whole jump, divided by the jump's length, the charge e and the current density. It's negative where the atom is pushed along the electrons' flow, towards the anode, and K over the metal's resistivity is the wind's part of this jump's effective charge Z*. The field's direct force isn't in it. An element's measured Z* combines all the jumps that carry it through the crystal, and a solute's also has the flow of vacancies around it.", "the wind's coefficient K, in µΩ·cm, for a current along the jump": {"r²SCAN": -228, "PBEsol": -185, "RPBE": -242, "LAK": -250}, "K with the Fermi level 0.05 eV lower and higher, in r²SCAN": [-238, -222], "direction": "As calculated, with the current along the jump, the wind pushes it along the electrons' flow in each method, and their range is 29% of their mean. K's real sign may be the opposite, since this method often had the wrong sign against the few, uncertain measurements in transition metals. This record's doubts may reach the sign too.", "K for other currents, over the jump's length in their direction, in r²SCAN": {"along c": -164, "across c": -244}, "the size of its mean force at 10 MA/cm², in r²SCAN, eV/µm": 0.23, "the highest energy over the start, with no current, eV": {"r²SCAN": 0.57, "PBEsol": 0.3, "RPBE": 0.4}, "rates": {"about": "The common logarithm of (kT/h) exp(−E/kT), per second, for this jump once the vacancy is there, with the highest energy as E. The prefactor is assumed, so it may be a power of ten or two off. In our tests, larger cells changed such barriers by up to 7%, or by up to about 2.5 powers of ten at 105 °C.", "105 °C": {"r²SCAN": 5.3, "PBEsol": 8.9, "RPBE": 7.6}, "400 °C": {"r²SCAN": 8.9, "PBEsol": 10.9, "RPBE": 10.2}}}, "along the path, in r²SCAN": {"the atom's progress along the jump at each image, Å": [0.08, 0.33, 0.61, 0.91, 1.22, 1.53, 1.83, 2.12, 2.36], "energy at each image, eV": [0.0, 0.07, 0.25, 0.47, 0.57, 0.47, 0.25, 0.07, 0.0], "K in each stretch between images, µΩ·cm": [-395, -317, -198, -102, -102, -199, -317, -396], "its nearest atoms in r²SCAN, Å": {"at the start": ["1 Si at 2.34", "1 Si at 2.48"], "at the top": ["2 Si at 2.87", "4 La at 3.04", "1 Si at 3.12", "1 Si at 3.13"]}, "the whole defect's resistivity, µΩ·cm per at.%": {"by our script, with Ziman's formula, along the jump": {"at the start": 24.5, "at the middle image": 18.7}, "at the start, as a mean over directions": {"by that formula": 22.7, "by the program's own solver, in r²SCAN": 20.2}}}, "doubts": ["Some of these results are doubtful; see the notes after them."], "series": ["The electrons' wind on the host atoms in conductors for wiring"], "structures, in r²SCAN": {"crystal": {"primitive vectors, Å": [[0.0, -4.3717, 0.0], [-4.3717, 0.0, 0.0], [2.1859, -2.1859, -6.8622]], "atoms, Å": ["La -2.1859 -2.1859 0", "La 0 -2.1859 -3.4311", "Si -2.1859 -4.3717 -2.2624", "Si -2.1859 -2.1859 -5.6935", "Si -2.1859 -4.3717 -4.5998", "Si 0 -4.3717 -1.1687"], "supercell, in primitive vectors": [[0, -3, 0], [-3, 0, 0], [1, -1, -2]]}, "the jump's two sites, Å": [[-2.1859, -4.3717, -2.2624], [-4.3717, -4.3717, -1.1687]], "the atom and its nearest at the start, from its first site": ["Si -0.093 0 -0.006", "Si 0.032 0 -2.343", "Si 2.136 0.001 1.075", "La 0.016 2.175 2.275", "La 0.015 -2.176 2.276", "La -2.186 -2.167 -1.178", "La -2.186 2.167 -1.178", "La 2.191 -2.186 -1.178", "La 2.192 2.186 -1.178", "Si -2.187 0.001 3.354", "Si -0.004 2.173 -3.427", "Si -0.004 -2.176 -3.427", "Si 2.188 0 3.414", "Si -4.278 -0.001 -0.004", "Si -0.008 4.36 0.004", "Si -0.008 -4.362 0.004", "Si 4.374 0 -0.017", "Si -4.403 0 -2.341", "Si -2.188 -4.303 1.12", "Si -2.189 4.306 1.12"], "the atom and its nearest at the top, from its first site": ["Si -1.092 0 0.548", "Si -2.156 0 3.213", "Si -0.03 0 -2.12", "La 0.033 -2.225 2.294", "La 0.033 2.225 2.293", "La -2.219 -2.225 -1.199", "La -2.219 2.224 -1.2", "Si 1.984 0.001 1.079", "Si -4.172 -0.001 0.015", "La 2.19 -2.179 -1.161", "La -4.375 2.179 2.254", "La -4.376 -2.18 2.255", "La 2.19 2.18 -1.161", "Si 2.208 0 3.42", "Si -4.394 0 -2.326", "Si -2.183 -4.354 1.109", "Si -0.003 4.354 -0.015", "Si -0.003 -4.357 -0.015", "Si -2.183 4.357 1.109"]}, "notes_on_the_results": {"doubts": ["In RPBE an image's Hamiltonian is unconverged, weakly projected, or over 0.04 eV from its run's levels."]}, "run_times": ["r²SCAN relaxation of the perfect crystal (6 atoms): 27 s on 8 vCPUs (Intel Xeon).", "r²SCAN relaxations and nudged elastic band in the DFT code, in which at least one calculation stopped for want of memory (107 atoms): 2,903 s on 16 vCPUs (Intel Xeon 6975P-C).", "r²SCAN relaxations and nudged elastic band in the DFT code (107 atoms): 95 s on one H100.", "r²SCAN single points along a jump, with their models in local orbitals, in the DFT code (107 atoms): 2,615 s on 32 vCPUs (Intel Xeon).", "PBEsol stresses of the perfect crystal, for its volume, in the DFT code (6 atoms): 59 s on 8 vCPUs (AMD EPYC).", "PBEsol single points along a jump, with their models in local orbitals, in the DFT code (107 atoms): 1,759 s on 32 vCPUs (Intel Xeon).", "RPBE stresses of the perfect crystal, for its volume, in the DFT code (6 atoms): 58 s on 8 vCPUs (AMD EPYC).", "RPBE single points along a jump, with their models in local orbitals, in the DFT code (107 atoms): 3,979 s on 32 vCPUs (Intel Xeon).", "LAK stresses of the perfect crystal, for its volume, in the DFT code (6 atoms): 75 s on 8 vCPUs (AMD EPYC).", "LAK single points along a jump, with their models in local orbitals, in the DFT code (107 atoms): 4,879 s on 32 vCPUs (Intel Xeon).", "r²SCAN residual resistivity in the DFT code (107 atoms): 702 s on 16 vCPUs (Intel Xeon 6975P-C)."]}